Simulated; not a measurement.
{"property": "capture of carriers at a defect's level", "host": "4H-SiC", "formula": "SiC", "space_group": "P6_3mc", "defect": "an interstitial Rh", "symbol": "Rh_i", "level": "(+1/0)", "method": "Every value is calculated by DFT, and not measured, in our plane-wave PAW DFT code. Each is under its method's name: the screened hybrid HSE06; DD-r²SCAN, which is r²SCAN with a share of 1/ε∞ = 0.151 of unscreened exact exchange; the middle-range hybrid HISS; or plain r²SCAN, whose gap is too narrow. The cell has 160 sites, on r²SCAN's lattice, with a shifted 2×2×2 k-mesh and smooth cutoffs centred on 390 eV (HSE06 and HISS) and 450 eV (DD-r²SCAN and r²SCAN). Each charge's start came from a search of many sites, shapes and spins in r²SCAN and HSE06. HSE06 relaxed those starts. To find two states that a downhill path joins, one charge's structure is then given the other charge and relaxed. Each method relaxed both states at those spins, and followed each along the line through the minima, with closed shells kept unpolarised. Lower electronic states were searched for at both minima's structures, and not at the other points. The points take a looser SCF tolerance than the default, which moved a test's energy by under 0.2 meV. Where the carrier leaves its orbital on the defect, the difference of the two curves is extended as a straight line. Levels have Kumagai and Oba's correction (Phys. Rev. B 89, 195205), and count from that method's own band edges. The ions beyond the cell are added, as a second vibration that a point charge displaces, to the relaxation energies, Huang–Rhys factors, light, barriers and cross-sections. Cross-sections follow Alkauskas, Yan and Van de Walle (Phys. Rev. B 90, 075202), on each method's anharmonic curves. All take HSE06's electron–phonon coupling with the bands within 26 meV of the edge, uncorrected for the cell's charge, and a point charge's Sommerfeld factor at HSE06's harmonic mean mass. That analysis is by our own code. There is no spin–orbit coupling, dispersion term, vibrational entropy or narrowing of the gap by vibrations.", "lab_check": {"result": "This kind missed most of the marks that were set before it was compared with measurements. Only its levels passed. The figures are HSE06's, mostly for Si, Ge and GaN, and no gate oxide or silicon nitride was checked.", "levels": "Passed in HSE06 and DD-r²SCAN, and missed in the other two. 55 of 57 were found, and missed by 0.13 eV on average (10% of the gap), and by up to 0.67. DD-r²SCAN's missed by 0.13, HISS's by 0.18 and r²SCAN's by 0.28. Differences within a host missed by 0.14 eV, which is 90% of their mean size, though those over 0.2 eV had the right sign in 93% of pairs. The only three in oxides (Ga₂O₃ and ZnO) were all about 0.4 eV too shallow (34 to 71% of their depth). HSE06's gaps of GaN and AlN are 8% too narrow, and the other hybrids' 5 to 16% too wide. Oxides' gaps may be further off.", "relaxation_energies": "Missed. 20 were too large by 0.17 eV on average (53% of the measured mean), as an offset and not a factor, and the other hybrids' were larger still. In GaN about 0.07 eV of that comes from how the measured ones are defined. Changes within a host were good to 28%, and those over 0.1 eV had the right sign in 96% of pairs. Ten phonon energies were 37% too low, largely as they leave out the ions beyond the cell.", "light": "Missed. All 16 energies were too low, by 0.45 eV on average (17%; DD-r²SCAN's missed by 12% and HISS's by 11%) and by up to 1.3 in ZnO, though changes over 0.2 eV within a host all had the right sign. Ten widths in GaN were within 11% on average, but their order was unreliable.", "cross_sections": "Missed badly. 30 of 44 got a value. The 16 that release under three times their relaxation energy were off by a median factor of 10, and by up to 10⁵. The other 14 were off by a median factor of about 6,000, and by up to 10¹⁰ or more, nearly all too low, as were all 7 at attractive centres.", "barriers": "Missed. The cross-sections' own had a value for only 11, which missed by 0.02 eV on average, or as much as their size. Of the 16 classical barriers on the curves, 8 were under 0.1 eV, and the rest were 0.12 to 2.3 eV. So a high barrier or a small cross-section here doesn't show that the real capture is slow."}, "known_error": "A random sample, of 69 levels of 25 defects, was repeated in HSE06 in a cell about twice as large, at one k-point. In gaps over 2 eV the levels moved by 0.3% of the gap on average, the relaxation energies by 1.5% of their mean and the barriers by 5% of theirs. In narrower gaps those were 1.3%, 7% and 27%, the last mostly in a few cases. Cross-sections typically moved under twofold, but at worst by over 10⁵ (in Ge). By the later, fuller set of those repeats, about one in nine distances between the minima, and one in seven Huang–Rhys factors, moved by 10% or more. Searching 26 crossings in all coordinates changed their barriers by about 20% of their mean, and lowered 5 by over 0.1 eV. In a small cell, VASP's HSE06 repeated 172 sums of the two relaxation energies to 0.3% of their mean in the wider gaps, and to 0.5% in the narrower. In one more it ended in another electronic state, and was 55% higher. A barrier that rests on an extended curve is rough. Searching 47 defects again, with three times the random moves, found a state that was over 0.1 eV lower at 5 of their 154 stable charges (3%), all in oxides.", "definitions": "Q is the mass-weighted distance along the straight line from the higher charge's minimum (x = 0) to the lower's (x = 1). A charge's relaxation energy is its energy at the other's structure above its own minimum. Its phonon energy is from the cell's curvature along Q about that minimum, and its Huang–Rhys factor counts the phonons in its relaxation. A barrier on the curves is the least classical energy at which the two states meet, with the carrier at its band's edge. Tunnelling or a crossing off the line can make a real activation energy far lower, and a repulsive centre's field adds to it. Marcus's is (released − λ)²/4λ, for the mean relaxation energy λ, where the two are within twofold. A capture is inverted if it releases more than the final charge's relaxation energy. Light's energies are vertical ones, between the level and that band's edge. They're given where they lie in the gap and both charges keep the carrier on the defect, and don't show that it glows. A width is at half height, for a Gaussian. It takes one vibration along the line for all those in the cell, and so is narrower than they would give wherever soft and stiff ones both take part. A cross-section is for direct capture by many phonons alone, into one final structure, and is the coefficient over √(3kT/m), with the density-of-states mass. It leaves out capture through excited or hydrogen-like states, other vibrations, Auger capture and light, so a real one can be far larger. The carrier is taken to be in its band, though many oxides trap holes by themselves. A host's atom between the sites, with an empty site beside it, has sometimes just swung aside by about 1 Å, with its bonds whole. A small v is a vacancy.", "notes_with_values_in_HSE06_unless_they_name_another_method": ["Some of these results are doubtful; see the notes after them."], "band_gap_eV": {"HSE06": 3.14, "DD-r²SCAN": 3.5, "HISS": 3.68, "r²SCAN": 2.61}, "level_above_valence_band_eV": {"HSE06": 1.4, "DD-r²SCAN": 1.57, "HISS": 1.87, "r²SCAN": 0.93}, "distance_between_the_minima_u½Å": {"HSE06": 9.96, "DD-r²SCAN": 10.01, "HISS": 10.09, "r²SCAN": 9.91}, "longest_move_of_an_atom_Å": {"HSE06": 0.91, "DD-r²SCAN": 0.91, "HISS": 0.92, "r²SCAN": 0.9}, "part_of_each_relaxation_energy_from_ions_beyond_the_cell_eV": 0.09, "states": [{"charge": 1, "net_spin_μB": 2, "structure_in_HSE06": "One Rh lies between the sites, with 6 Si at 2.17 to 2.58 Å and 6 C at 2.18 to 2.32 Å. Only an atom's twelve nearest neighbours are counted, and others may be as near as the last.", "relaxation_energy_eV": {"HSE06": 0.83, "DD-r²SCAN": 0.85, "HISS": 1.06, "r²SCAN": 0.63}, "phonon_energy_meV": {"HSE06": 26, "DD-r²SCAN": 26, "HISS": 27, "r²SCAN": 25}, "Huang_Rhys_factor": {"HSE06": 29.0, "DD-r²SCAN": 30.0, "HISS": 37.0, "r²SCAN": 22.0}}, {"charge": 0, "net_spin_μB": 1, "structure_in_HSE06": "One Rh lies between the sites, with 3 C at 1.92 to 2.12 Å and 5 Si at 2.12 to 2.53 Å. Of the host's other atoms, these have drawn apart: C–Si from 1.88 to 2.74 Å.", "relaxation_energy_eV": {"HSE06": 1.24, "DD-r²SCAN": 1.3, "HISS": 1.27, "r²SCAN": 1.27}, "phonon_energy_meV": {"HSE06": 22, "DD-r²SCAN": 22, "HISS": 22, "r²SCAN": 22}, "Huang_Rhys_factor": {"HSE06": 54.0, "DD-r²SCAN": 55.0, "HISS": 54.0, "r²SCAN": 54.0}}], "electron_capture": {"reaction": "Rh_i(+1) + e⁻ → Rh_i(0)", "centre": "attractive", "energy_released_eV": {"HSE06": 1.74, "DD-r²SCAN": 1.93, "HISS": 1.81, "r²SCAN": 1.68}, "barrier_rests_on_an_extended_curve_in": "HSE06, DD-r²SCAN, HISS and r²SCAN", "barrier_on_the_curves_eV": {"HSE06": "0.1 to 0.4, by where the extension begins", "DD-r²SCAN": "0.2 to 0.7, by where the extension begins", "HISS": "0.1 to 0.5, by where the extension begins", "r²SCAN": "0.1 to 0.3, by where the extension begins"}, "Marcus's_barrier_eV": {"HSE06": 0.12, "DD-r²SCAN": 0.17, "HISS": 0.09}, "emitted_light_eV": {"HSE06": 0.49, "DD-r²SCAN": 0.63, "HISS": 0.54, "r²SCAN": 0.41}, "absorbed_light_that_frees_the_carrier_eV": {"HSE06": 2.57, "DD-r²SCAN": 2.79, "HISS": 2.87, "r²SCAN": 2.31}, "no_cross_section": "The curves give none."}, "hole_capture": {"reaction": "Rh_i(0) + h⁺ → Rh_i(+1)", "centre": "neutral", "energy_released_eV": {"HSE06": 1.4, "DD-r²SCAN": 1.57, "HISS": 1.87, "r²SCAN": 0.93}, "barrier_on_the_curves_eV": {"DD-r²SCAN": "not found, as the level stops moving", "HISS": "not found, as the level stops moving"}, "Marcus's_barrier_eV": {"HSE06": 0.03, "DD-r²SCAN": 0.06, "HISS": 0.11}, "emitted_light_eV": {"HSE06": 0.57, "DD-r²SCAN": 0.71, "HISS": 0.81, "r²SCAN": 0.3}, "its_width_at_0_K_eV": {"HSE06": 0.26, "DD-r²SCAN": 0.26, "HISS": 0.26}, "absorbed_light_that_frees_the_carrier_eV": {"HSE06": 2.65, "DD-r²SCAN": 2.87, "HISS": 3.14, "r²SCAN": 2.2}, "doubts_on_the_cross_section": "In HSE06 and r²SCAN the curves cross close to the minimum at which the coupling was taken, where a coupling that is linear in the move vanishes, so the cross-section may be off tenfold or more, mostly by being too small. With the coupling at Rh_i(+1) instead, HSE06 gives 6.4e-16 cm², though that coupling may be another orbital's.", "direct_multiphonon_cross_section_at_300_K_cm²": {"HSE06": 9.5e-19, "r²SCAN": 2.9e-17}, "in_HSE06": {"coupling_eV_per_u½Å": 0.019, "coupling_taken_at": "Rh_i(0)", "Sommerfeld_factor_at_300_K": 1.0, "coefficient_at_300_K_cm³_per_s": 8.7e-12, "cross_section_cm²": {"150 K": 7.8e-19, "450 K": 1.5e-18}, "its_activation_energy_near_300_K_eV": 0.02}}, "agreement_between_methods": {"the_level_lies": {"in the gap's lower half": "HSE06, DD-r²SCAN and r²SCAN", "in the gap's upper half": "HISS"}, "the_electron's_capture_is": {"inverted": "HSE06, DD-r²SCAN, HISS and r²SCAN"}, "the_hole's_capture_is": {"inverted": "HSE06, DD-r²SCAN, HISS and r²SCAN"}, "range_of_λ_among_the_hybrids_as_percent_of_its_mean": 12}, "atoms_in_HSE06": {"orbital_that_takes_the_carrier": "By Löwdin's projections at x = 0.5 and one k-point, which can make like atoms differ, it has 38% on Rh1 (mostly d), 9% on C3 (mostly p), 9% on Si4 (mostly p) and 6% on C4 (mostly p), and 4% on the half of the atoms that is furthest from the defect.", "bonds_and_near_distances_that_change_most_Å_from_+1_to_0": ["C3–Si4 1.950 → 2.737", "C4–Rh1 2.318 → 3.091", "C6–Rh1 2.324 → 2.980", "C5–Rh1 2.319 → 2.834", "Si2–Rh1 2.167 → 2.648", "Si4–Rh1 2.570 → 2.124"], "columns": "atom | place at x = 0, in Å from the defect's middle | move to x = 1, in Å | moments at x = 0 and 1, in μB | Bader charges likewise", "nearest_atoms": ["Rh1 | 0.00 0.00 0.00 | 0.09 -0.22 0.88 | 1.06 0.31 | -0.22 -0.89", "Si1 | -0.01 -1.99 -0.86 | -0.05 0.14 -0.03 | 0.05 0.03 | 2.75 2.84", "Si2 | -1.72 0.99 -0.86 | 0.15 -0.08 0.02 | 0.05 0.01 | 2.75 2.83", "Si3 | 1.72 0.99 -0.87 | -0.16 -0.07 0.02 | 0.05 0.00 | 2.75 2.81", "C1 | 1.60 0.92 1.16 | 0.08 0.13 -0.09 | 0.04 0.02 | -2.67 -2.61", "C2 | -1.60 0.92 1.17 | -0.06 0.05 -0.11 | 0.04 0.05 | -2.67 -2.61", "C3 | 0.00 -1.85 1.17 | -0.34 -0.24 -0.21 | 0.04 0.27 | -2.67 -2.15", "C4 | 0.00 1.82 -1.44 | -0.01 -0.02 -0.03 | 0.08 0.00 | -2.63 -2.85", "C5 | 1.58 -0.91 -1.44 | -0.04 0.01 -0.02 | 0.08 0.00 | -2.63 -2.80", "C6 | -1.58 -0.91 -1.44 | 0.00 0.03 -0.06 | 0.08 0.00 | -2.64 -2.85", "Si4 | 1.59 -0.92 1.80 | 0.30 0.14 0.06 | 0.01 0.02 | 2.83 2.65"]}, "curves_in_HSE06": {"columns": "x | Q in u½Å | the cell's energy in eV above its own minimum, of Rh_i(+1) | of Rh_i(0). Brackets mark a point that the curve leaves out, as one charge's electrons are changing their state there or before it, and a dash one that wasn't obtained.", "points": ["-0.45 | -4.52 | 2.643 | –", "-0.35 | -3.52 | 1.438 | –", "-0.25 | -2.47 | 0.632 | –", "-0.15 | -1.51 | 0.213 | (1.447)", "0.00 | 0.00 | 0.000 | (1.155)", "0.12 | 1.24 | 0.104 | 1.031", "0.25 | 2.49 | 0.344 | 0.961", "0.38 | 3.73 | 0.602 | 0.909", "0.50 | 4.98 | 0.760 | 0.817", "0.62 | 6.22 | 0.767 | 0.604", "0.75 | 7.47 | 0.700 | 0.316", "0.88 | 8.71 | 0.667 | 0.088", "1.00 | 9.96 | 0.742 | 0.000", "1.16 | 11.56 | 1.060 | 0.162", "1.31 | 13.03 | (1.528) | 0.598", "1.47 | 14.68 | (2.178) | 1.379", "1.66 | 16.55 | – | 2.570"]}, "host_crystal": {"primitive_cell_Å": ["3.0779 0.0000 0.0000", "-1.5390 2.6655 0.0000", "0.0000 0.0000 10.0772"], "supercell_matrix": [[0, 4, 0], [2, -1, -1], [-5, -2, 0]], "nearest_image_Å": 12.3, "means_over_directions_in_r²SCAN": {"optical_permittivity": 6.64, "static_permittivity": 10.0, "mean_longitudinal_optical_phonon_meV": 121}, "masses_of_one_band_and_valley_in_HSE06": {"electron": {"density_of_states": 0.35, "harmonic_mean": 0.34}, "hole": {"density_of_states": 1.6, "harmonic_mean": 0.68}}}, "notes_on_the_results": {"notes_with_values_in_HSE06_unless_they_name_another_method": ["In the search for starts Rh_i(+1) had another spin within 0.1 eV, so its spin is undecided.", "This Rh_i(0) lies 0.08 eV above the lowest that was found at that charge, and so is metastable. The level between the two charges' lowest states is at 1.32 eV from the valence band's edge.", "In HSE06, DD-r²SCAN, HISS and r²SCAN the range of the electron's barrier includes an extension from a point at which two orbitals seem to mix, which tends to be too high.", "In HSE06, DD-r²SCAN, HISS and r²SCAN the carrier changes its orbital on the defect between the minima. The curves keep to one orbital, so barriers beyond that change are less sure.", "In HSE06, DD-r²SCAN and r²SCAN a curve has a hump between the minima, so the straight line is a poor path, and its barriers, phonon energies and cross-sections may be far off.", "In DD-r²SCAN and HISS the level stops moving along the line before it reaches the valence band. An excited state, which an extended curve may follow, or other motions could still take it there, so this doesn't show that holes are captured slowly.", "In HISS an atom moves by over 0.6 Å, so one straight vibration describes the change only roughly."]}, "run_times": ["HSE06 relaxation and search for lower electronic states in our DFT code, 4 runs (161 atoms): 23 to 43 s each on one H100.", "HSE06 in our DFT code: both charges' relaxations, the points of both curves, and the searches for lower electronic states (161 atoms): 340 s on one H100.", "HSE06 relaxation of the perfect supercell, and band edges in the primitive cell, in our DFT code (160 atoms): 12 s on one H200.", "HSE06 electron–phonon couplings with the band edges in our DFT code (161 atoms): 134 s on one H100.", "DD-r²SCAN in our DFT code: both charges' relaxations, the points of both curves, and the searches for lower electronic states (161 atoms): 410 s on one H100.", "DD-r²SCAN relaxation of the perfect supercell, and band edges in the primitive cell, in our DFT code (160 atoms): 13 s on one H200.", "HISS in our DFT code: both charges' relaxations, the points of both curves, and the searches for lower electronic states (161 atoms): 332 s on one H100.", "HISS relaxation of the perfect supercell, and band edges in the primitive cell, in our DFT code (160 atoms): 33 s on one H200.", "r²SCAN in our DFT code: both charges' relaxations, the points of both curves, and the searches for lower electronic states (161 atoms): 2,446 s on 32 vCPUs (AMD EPYC 9755).", "r²SCAN relaxation of the perfect supercell, and band edges in the primitive cell, in our DFT code (160 atoms): 23 s on 32 vCPUs (AMD EPYC)."]}